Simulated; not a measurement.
{"formula": "OsO4", "space_group": "C2/c", "property": "relaxed structure and ground state", "method": {"name": "vdW-DF2", "program": "VASP 6.6.1", "in_general": "The crystal is relaxed with density functional theory in VASP, a plane-wave PAW code, using vdW-DF2, a nonlocal van der Waals functional, with spin. DFT starts from a learned potential's guess (PET-MAD or PET-OMat) where that lies near the starting structure, and from the starting structure too where the guess goes far. A few collinear magnetic orders are tried wherever a moment survives, and the relaxation keeps the starting symmetry unless such an order lowers it. All this is at 0 K, for perfectly ordered crystals, without zero-point energy, spin–orbit coupling or a Hubbard U. VASP gives the energies, forces and stresses, and our own optimiser moves the atoms and the cell, with the stress corrected for the finite cutoff.", "caveats": ["An early structure has it in C2. This is the later one, in C2/c."]}, "structure": {"cell": {"a": 9.493, "b": 4.566, "c": 8.704, "beta": 116.44}, "sites": [["Os", "4e", 0, 0.2433, 0.25], ["O", "8f", 0.1168, 0.0226, 0.4229], ["O", "8f", 0.1188, 0.4637, 0.1934]], "relaxed_in": "vdW-DF2", "starting_structure": "a calculated one from the Materials Project", "before_relaxation": {"space_group": "C2/c", "cell": {"a": 9.322, "b": 4.436, "c": 8.466, "beta": 116.43}, "sites": [["Os", "4e", 0, 0.2467, 0.25], ["O", "8f", 0.1172, 0.0232, 0.4252], ["O", "8f", 0.1192, 0.47, 0.1927]]}}, "values": {"volume_Å3_per_atom": 16.89, "density_g_per_cm3": 5.0, "formation_energy_eV_per_atom": -1.291, "band_gap_eV": 3.08, "least_direct_gap_eV": 3.14, "magnetic_order": "none"}, "notes_on_the_results": {"notes": ["Relaxed OsO₄: space group C2/c, 10 atoms in the primitive cell, 16.89 Å³ per atom, 5.00 g/cm³", "Neighbours: Os has 4 O at 1.74 Å [OsO₄ tetrahedron]. O1 has 1 Os at 1.74 Å. O2 has 1 Os at 1.74 Å.", "The strongest bonds, judged by their lengths, form separate OsO₄ groups, and the shortest contact between those is O–O at 3.07 Å.", "Formation energy: −1.291 eV per atom, from hcp Os (space group P6_3/mmc) and O₂ molecules.", "Magnetism: no moments survive from a start with parallel spins.", "Band gap (vdW-DF2): 3.08 eV, indirect, from the zone-boundary point k = (0.5, 0.5, −0.5) to the zone-boundary point k = (1, 0, 0). The least direct gap is 3.14 eV, at the zone-boundary point k = (1, 0, 0). Here k is in the reciprocal axes of the conventional cell."]}, "run_times": {"this_calculation": ["VASP, vdW-DF2 single point (10 atoms, 30 k-points, spin-polarised, light settings): 46 s on 16 vCPUs (AMD EPYC).", "The learned potential PET-OMat, finite-difference Hessian to precondition DFT's relaxation, 2 runs (10 atoms): 7 s each on 4 vCPUs (AMD EPYC).", "VASP, vdW-DF2 relaxation, 2 runs (10 atoms): 2.5 min (120 k-points, 3 steps) and 3.1 min (30 k-points, 6 steps) on 16 vCPUs (AMD EPYC).", "VASP, vdW-DF2 single point with band energies (10 atoms, 64 k-points, bands at 208 k-points): 3.0 min on 16 vCPUs (AMD EPYC).", "Together these used 2.5 vCPU-hours."]}}